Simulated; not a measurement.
{"formula": "RbCuPaSe3", "space_group": "Cmcm", "property": "orbital make-up of the electronic states", "method": {"name": "r²SCAN+rVV10, with Löwdin's projections of the states", "program": "our DFT code", "known_error": "In our tests on 61 crystals, our DFT code and VASP agreed within 0.05 eV on a centre and 1 point on a share nine times in ten, but another choice of orbitals often changes a share by 10 to 60% of itself, and typically moves a centre by 0.1 eV, or by 0.3 for an early metal's d and 0.7 for a metal's p."}, "notes": ["Our DFT code projects the states on free atoms' orbitals, made orthogonal by Löwdin's method, and our own script averages over energy, so counts and shares are approximate.", "A shell's centre is the mean energy of the middle 80% of its filled states, over all its element's atoms, and its marks are the means around their 10% and 90% points. Its count includes its share of the bonds, so a formally empty shell has one too.", "Energies are from the valence-band top, and states are counted down to −12 eV, or −17 for Rb 4p, Pa 6d and Se 4p. A shell may have gaps between its marks, so its centre is a mean and needn't be a level. Weight in a distant band can pull a mark far out, and the centre too.", "In reality the 5f states of Pa are much changed by spin–orbit coupling and by correlation, which are left out, so their figures are only a rough guide.", "The shares of the highest filled and the lowest empty state are means over any states that are degenerate with them. Those within 0.3 eV can differ, since a flatter band nearby can outweigh that state.", "The rest of the states lies in shells that aren't named, such as most elements' outer s, or in no orbital, as between the atoms. Most metals' empty p shells aren't projected on, so their neighbours' counts and shares take in part of that weight.", "The d shell of Pa is wide enough to take in part of the neighbours' states, so its weight in the filled states can be too high.", "These states are calculated without spin–orbit coupling, which would split Rb 4p and Se 4p.", "The remaining notes are on the crystal's structure and ground state.", "Few compounds of Pa have been made, so a missing competing phase is likelier than usual.", "A partly filled 5f shell has several states in r²SCAN, and a calculation can end in one that is up to 0.1 eV per atom above the lowest, with another gap and another ranking of the magnetic orders.", "r²SCAN puts the filled 5f levels of protactinium too high and the empty ones too low, so the real gap may be much wider than r²SCAN's.", "With spin–orbit coupling a gap in r²SCAN+rVV10 is usually too narrow, so it needn't be nearer the real one than the gap without.", "r²SCAN+rVV10 can choose the wrong magnetic order, or give one to a crystal that really has none."], "caution": "The crystal's structure or ground state is in some doubt; see the notes after the results.", "structure": {"cell": {"a": 4.157, "b": 14.846, "c": 10.775}, "sites": [["Rb", "4c", 0, 0.2565, 0.25], ["Cu", "4c", 0, 0.5337, 0.25], ["Pa", "4a", 0, 0, 0], ["Se", "4c", 0, 0.9384, 0.25], ["Se", "8f", 0, 0.3745, 0.5625]], "relaxed_in": "r²SCAN+rVV10", "starting_structure": "a calculated one from the Open Quantum Materials Database"}, "values": {"filled_shells": {"Rb 4p": {"electrons_per_atom": 6.0, "centre_eV": -11.86, "lower_mark_eV": -12.0, "upper_mark_eV": -11.8}, "Cu 3d": {"electrons_per_atom": 9.7, "centre_eV": -2.77, "lower_mark_eV": -4.1, "upper_mark_eV": -1.6}, "Pa 6d": {"electrons_per_atom": 2.5, "centre_eV": null, "lower_mark_eV": null, "upper_mark_eV": -2.2}, "Pa 5f": {"electrons_per_atom": 1.9, "centre_eV": -1.03, "lower_mark_eV": -3.6, "upper_mark_eV": 0.0}, "Se 4p": {"electrons_per_atom": 4.6, "centre_eV": -3.5, "lower_mark_eV": -5.0, "upper_mark_eV": -1.8}}, "shares_within_0.3_eV_of_the_valence_band_top_percent": {"Pa 5f": 97, "Cu 3d": 1, "Se 4p": 1}, "shares_within_0.3_eV_of_the_conduction_band_bottom_percent": {"Pa 5f": 76, "Pa 6d": 12, "Se 4p": 5, "Cu 3d": 1, "the rest": 6}, "shares_of_the_highest_filled_state_percent": {"Pa 5f": 97, "Cu 3d": 2, "Se 4p": 1}, "shares_of_the_lowest_empty_state_percent": {"Pa 5f": 73, "Pa 6d": 18, "Se 4p": 4, "Cu 3d": 1, "the rest": 5}}, "ground_state": {"method": "r²SCAN+rVV10", "program": "our DFT code", "energy_above_hull_meV_per_atom": 0, "magnetic_order": "antiferromagnetic"}, "notes_on_the_results": {"notes": ["Part of Pa 6d lies far down, among the s bands, which pull its lower mark down to −13.6 eV, and can pull its centre too, which comes out at −5.04 eV, so neither is given as a value.", "The highest energy at which Rb 4p holds most of the states is −11.69 eV, and the next band begins 5.50 eV above that.", "The remaining notes are on the crystal's structure and ground state.", "The ground state's moments on protactinium are the spins alone, without the orbital moments that spin–orbit coupling brings. The real moments on protactinium, and their order, may be quite different, or they may vanish.", "The ground state's band edges weren't searched for again with spin–orbit coupling, so its gap with that may be too wide."]}, "run_times": {"this_property": ["Our DFT code, r²SCAN+rVV10 single point with density of states (24 atoms, 48 k-points, 336-point k-mesh for the density of states, spin-polarised): 12 min on 16 vCPUs (Intel Xeon)."]}}